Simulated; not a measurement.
{"formula": "Ca2GeSiN4", "space_group": "I-4", "property": "large polarons", "method": {"name": "r²SCAN, by Fröhlich's model and Feynman's solution of it, from the band masses, the Born charges and the vibrations at Γ", "program": "dft", "known_error": "In our tests on six simple semiconductors and halides, the electrons' coupling lay within 20% of the value that follows from measurements in five (listed by Devreese, arXiv:cond-mat/0004497) and was half of it in CuCl (whose measured phonon we took from memory), and holes, edges of d or f bands and compounds of Pb, Bi or Po weren't tested."}, "notes": ["Masses are in electron masses, at the polar phonons' energy from each band edge, and α is the Fröhlich coupling. The model leaves out short-range forces, which can trap a carrier whatever its α.", "Here k is in the reciprocal vectors of the cell that is given.", "The remaining notes are on the crystal's structure and ground state.", "The gap in r²SCAN is typically 20 to 30% too narrow, by our tests."], "caution": "The crystal's structure or ground state is in some doubt; see the notes after the results.", "structure": {"cell": {"a": 5.327, "c": 7.068}, "sites": [["Ca", "2a", 0, 0, 0], ["Ca", "2c", 0, 0.5, 0.25], ["Ge", "2b", 0, 0, 0.5], ["Si", "2d", 0, 0.5, 0.75], ["N", "8g", 0.1591, 0.2599, 0.6295]], "relaxed_in": "r²SCAN", "starting_structure": "a calculated one from the Open Quantum Materials Database"}, "values": {"electron_frohlich_coupling": 1.2, "electron_polaron_binding_meV": 81, "electron_polaron_mass_m_e": 0.46, "hole_frohlich_coupling": null, "hole_polaron_binding_meV": null, "hole_polaron_mass_m_e": null, "mean_longitudinal_polar_phonon_meV": 66}, "ground_state": {"method": "r²SCAN", "program": "dft", "energy_above_hull_meV_per_atom": 16, "magnetic_order": "none"}, "notes_on_the_results": {"notes": ["ε∞ is 4.91 and ε₀ is 14.6, and 1/ε∞ − 1/ε₀, as a mean over directions, is 0.133. The longitudinal polar modes that screen most lie between 26 and 116 meV. One mean stands for them only roughly.", "Electrons, at Γ: the conductivity mass is 0.37, and α uses ⟨√m⟩² = 0.37. Summed over the polar modes, α is 1.20, and with a mean phonon of 66 meV the length √(ħ/2mω) is 12.5 Å. The polaron is bound by 80.6 meV, and its mass is 0.46.", "Holes, at Γ: the conductivity mass is 1.2, and α uses ⟨√m⟩² = 1.9. Summed over the polar modes, α is 2.56, and with a mean phonon of 69 meV the length √(ħ/2mω) is 5.4 Å. The polaron is bound by 182 meV, and its mass is 3.3. With the band's anisotropy, the coupling is taken to add to the polaron's mass as α = 4.09 would in a round band. By direction and band, the masses run from about 0.47 to 7.5 or more, so one mass stands for them only roughly. So heavy a carrier, with so short a length, may really be a small polaron, which this model doesn't describe. None of these numbers for the holes counts as a value, since in r²SCAN another valley at the zone-boundary point k = (0, 0, 1), or a flat stretch of the band, lies within 0.05 eV of their edge, and the model leaves that out.", "The remaining notes are on the crystal's structure and ground state.", "The crystal lies 16 meV per atom above another structure of this formula, one from our own calculations in space group Pc."]}, "run_times": {"this_property": ["r²SCAN DFPT Γ-point phonons, permittivity and Born charges with their ground state (8 atoms, 108 k-points, further k-points of its own for the field's response): 13 s on 16 vCPUs (AMD EPYC).", "r²SCAN single point with band energies, 3 runs (8 atoms, 108 k-points): from 6 s (bands at 3 k-points) to 11 s (bands at 49 k-points) on 4 vCPUs (AMD EPYC), summing to 24 s.", "Together these used 5.1 vCPU-minutes."]}}